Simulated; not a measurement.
{"formula": "Ti2Ni", "space_group": "Fd-3m", "property": "surface energy and work function", "of": {"face": "(1 0 0)", "terminations": ["Ti, with 2 Ni at 0.32 Å beneath it as cut", "4 Ti, with Ti at 0.71 Å beneath it as cut"]}, "method": {"name": "r²SCAN on a slab", "program": "dft"}, "notes": ["The cut breaks 31.7 Ti–Ti (2.90 to 2.99 Å), 25.3 Ti–Ni (2.49 to 2.89 Å) and 6.3 Ni–Ni (2.91 Å) bonds per nm², for the two new faces together.", "The slab's two sides differ, so its energy and stress are their means, and any pair of numbers is in the order of the terminations.", "The slab is bare and stoichiometric. A learned potential (PET-OMat) chose its cut and starting positions, from which r²SCAN relaxed it, with its middle held."], "caution": "Some of these results are doubtful; see the notes after them.", "structure": {"origin_choice": 2, "cell": {"a": 11.24}, "sites": [["Ti", "16c", 0, 0, 0], ["Ti", "48f", 0.4385, 0.125, 0.125], ["Ni", "32e", 0.2165, 0.2165, 0.2165]], "relaxed_in": "r²SCAN", "starting_structure": "a measured one from the Crystallography Open Database", "slab": {"atoms": 48, "thickness_A": 11.2, "surface_cell": {"a": 7.95, "b": 7.95, "gamma": 90.0}}}, "values": {"mean_surface_energy_J_per_m2": null, "work_function_eV": null}, "ground_state": {"method": "r²SCAN", "program": "dft", "energy_above_hull_meV_per_atom": 0, "magnetic_order": "ferromagnetic", "kind_of_order_is_decided_in_this_method": false}, "notes_on_the_results": {"notes": ["The slab, or the cell that it's set against, may not have kept the crystal's state of spins and orbitals. So its figures are unreliable, and none is given as a value.", "The remaining notes are on the crystal's structure and ground state.", "The magnetic order is undecided, since the lowest states are too close to rank with confidence. DFT often gives a metal weak moments that the real one lacks, so this one's may not be real."], "on_the_method": {"known_error": "None applies, since it gives no value."}}, "run_times": {"this_property": ["The learned potential PET-OMat, first guess at the structure, which DFT may not use (24 atoms): 8 s on 4 vCPUs (AMD EPYC).", "The learned potential PET-OMat, screening and relaxations of candidate slabs, 3 runs (at most 96 atoms): from 79 s (1 face) to 2.7 min (5 faces) on 16 vCPUs, summing to 5.6 min.", "r²SCAN relaxation in a fixed cell, 7 runs (spin-polarised, cell with vacuum): from 12 min (48 atoms, 25 k-points, 6 steps) to 5.0 h (96 atoms, 15 k-points, 8 steps) on 16 vCPUs, summing to 17 h.", "r²SCAN relaxation in a fixed cell (48 atoms, 25 k-points, spin-polarised, cell with vacuum, 7 steps): 34 min on 32 vCPUs (Intel Xeon).", "r²SCAN single point, 10 runs (spin-polarised): from 4.5 min (24 atoms, 490 k-points) to 2.2 h (24 atoms, 595 k-points) on 16 vCPUs, summing to 5.4 h.", "r²SCAN single point, 8 runs (spin-polarised): from 8.5 min (24 atoms, 595 k-points) to 2.6 h (48 atoms, 280 k-points) on 32 vCPUs, summing to 6.9 h.", "Together these used 605 vCPU-hours.", "These runs were for 8 cuts of its faces together."]}}